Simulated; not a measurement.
{"formula": "MgZn2IrO6", "space_group": "R3", "property": "band gap and magnetic moments under pressure", "method": {"name": "r²SCAN, from cells of slightly less and more volume with the shape and atoms relaxed, at 0 K", "program": "dft", "known_error": "In our tests of r²SCAN on nine mostly stiff crystals without moments, the gap's dE/d ln V was on average 1.0 eV from the measured one and its dE/dP 7 meV per GPa, though a soft crystal's error per GPa can be many times that, and those tests say nothing of a magnet's slopes."}, "notes": ["The slopes leave out spin–orbit coupling, which can change them.", "The remaining notes are on the crystal's structure and ground state.", "With spin–orbit coupling a gap in r²SCAN is usually too narrow, so it needn't be nearer the real one than the gap without.", "The magnetic orders were compared without spin–orbit coupling, which is strong on Ir, and can change which is lowest.", "r²SCAN can choose the wrong magnetic order, or give one to a crystal that really has none."], "caution": "The crystal's structure or ground state is in some doubt; see the notes after the results.", "structure": {"cell": {"a": 5.157, "c": 13.647}, "sites": [["Mg", "3a", 0, 0, 0], ["Zn", "3a", 0, 0, 0.2212], ["Zn", "3a", 0, 0, 0.718], ["Ir", "3a", 0, 0, 0.5046], ["O", "9b", 0.0148, 0.7121, 0.5932], ["O", "9b", 0.0348, 0.3361, 0.0973]], "relaxed_in": "r²SCAN", "starting_structure": "a calculated one from the Alexandria database"}, "values": {"gap_slope_with_pressure_meV_per_GPa": -8.1, "gap_slope_with_log_volume_eV": 1.36, "least_direct_gap_slope_with_log_volume_eV": 1.25, "log_moment_slope_with_log_volume": 0.31, "hydrostatic_bulk_modulus_GPa": 167}, "ground_state": {"method": "r²SCAN", "program": "dft", "energy_above_hull_meV_per_atom": 53, "band_gap_eV": 0.42, "band_gap_with_spin_orbit_eV": 0.31, "magnetic_order": "antiferromagnetic", "kind_of_order_is_decided_in_this_method": false}, "notes_on_the_results": {"notes": ["With 2% less and more volume (steps of 0.02 in ln V), and the shape and atoms relaxed, in the same magnetic order, the pressure changes by +3.51 and −3.19 GPa, which is a bulk modulus of 167 GPa. Each 1% of volume changes a by 0.28% and c by 0.45%.", "The r²SCAN gap changes by −27 meV when squeezed and by +27 meV when stretched, so dE/d ln V is 1.36 eV and dE/dP is −8.1 meV per GPa.", "The least direct gap changes by −25 meV when squeezed and by +25 meV when stretched, so its dE/d ln V is 1.25 eV and its dE/dP is −7.5 meV per GPa.", "The integral of the spin density's size, which is 0.27 μB per atom, changes by −0.63% when squeezed and by +0.62% when stretched, so d ln m/d ln V is 0.31.", "The remaining notes are on the crystal's structure and ground state.", "The magnetic order is undecided, since the states that were compared may fill their orbitals differently.", "Without a U, the gap in r²SCAN of a compound with moments on an open d shell can be several times too narrow."]}, "run_times": {"this_property": ["r²SCAN relaxation in a fixed cell, 9 runs (20 atoms, 192 k-points, spin-polarised): from 77 s (4 steps) to 2.0 min (5 steps) on 16 vCPUs (Intel Xeon), summing to 14 min.", "r²SCAN single point with band energies, 3 runs (20 atoms, 192 k-points, bands at 95 k-points, spin-polarised): 54 to 69 s each on 16 vCPUs (Intel Xeon), summing to 3.1 min.", "Together these used 4.5 vCPU-hours."]}}